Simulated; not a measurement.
{"formula": "Sr3CuPtO6", "space_group": "C2/c", "property": "orbital make-up of the electronic states", "method": {"name": "r²SCAN, with Löwdin's projections of the states", "program": "our DFT code", "known_error": "In our tests on 61 crystals, our DFT code and VASP agreed within 0.05 eV on a centre and 1 point on a share nine times in ten, but another choice of orbitals often changes a share by 10 to 60% of itself, and typically moves a centre by 0.1 eV, or by 0.3 for an early metal's d and 0.7 for a metal's p."}, "notes": ["Our DFT code projects the states on free atoms' orbitals, made orthogonal by Löwdin's method, and our own script averages over energy, so counts and shares are approximate.", "A shell's centre is the mean energy of the middle 80% of its filled states, over all its element's atoms, and its marks are the means around their 10% and 90% points. Its count includes its share of the bonds, so a formally empty shell has one too.", "What a shell has below the lowest energy that is counted, as in the 2s bands of N, O and F, is left out, so its count can be short.", "Energies are from the valence-band top, and states are counted down to −12 eV. A shell may have gaps between its marks, so its centre is a mean and needn't be a level. Weight in a distant band can pull a mark far out, and the centre too.", "The shares of the highest filled and the lowest empty state are means over any states that are degenerate with them. Those within 0.3 eV can differ, since a flatter band nearby can outweigh that state.", "The rest of the states lies in shells that aren't named, such as most elements' outer s, or in no orbital, as between the atoms. Most metals' empty p shells aren't projected on, so their neighbours' counts and shares take in part of that weight.", "The empty d shell of Sr is projected on for the shares, and not for the counts.", "The d shell of Sr is wide enough to take in part of the neighbours' states, so its weight in the filled states can be too high.", "These states are calculated without spin–orbit coupling, which would split Pt 5d.", "The remaining notes are on the crystal's structure and ground state.", "r²SCAN can choose the wrong magnetic order, or give one to a crystal that really has none."], "caution": "The crystal's structure or ground state is in some doubt; see the notes after the results.", "structure": {"cell": {"a": 9.344, "b": 9.744, "c": 6.687, "beta": 91.55}, "sites": [["Sr", "4e", 0, 0.1008, 0.25], ["Sr", "8f", 0.1855, 0.426, 0.3768], ["Cu", "4e", 0, 0.6943, 0.25], ["Pt", "4c", 0.25, 0.25, 0], ["O", "8f", 0.0557, 0.3382, 0.0358], ["O", "8f", 0.146, 0.072, 0.9288], ["O", "8f", 0.2091, 0.3134, 0.7151]], "relaxed_in": "r²SCAN", "starting_structure": "a measured one from the Crystallography Open Database"}, "values": {"filled_shells": {"Cu 3d": {"electrons_per_atom": 9.3, "centre_eV": -2.53, "lower_mark_eV": -4.7, "upper_mark_eV": -1.0}, "Pt 5d": {"electrons_per_atom": 7.6, "centre_eV": -3.83, "lower_mark_eV": -6.0, "upper_mark_eV": -0.4}, "O 2p": {"electrons_per_atom": 5.2, "centre_eV": -2.86, "lower_mark_eV": -5.6, "upper_mark_eV": -0.8}}, "shares_within_0.3_eV_of_the_valence_band_top_percent": {"O 2p": 56, "Pt 5d": 30, "Cu 3d": 8, "Sr 4d": 3, "the rest": 3}, "shares_within_0.3_eV_of_the_conduction_band_bottom_percent": {"Cu 3d": 56, "O 2p": 35, "Sr 4d": 3, "Pt 5d": 1, "the rest": 5}, "shares_of_the_highest_filled_state_percent": {"O 2p": 58, "Pt 5d": 33, "Cu 3d": 4, "Sr 4d": 2, "the rest": 2}, "shares_of_the_lowest_empty_state_percent": {"Cu 3d": 57, "O 2p": 33, "Sr 4d": 3, "Pt 5d": 1, "the rest": 5}}, "ground_state": {"method": "r²SCAN", "program": "our DFT code", "energy_above_hull_meV_per_atom": 0, "magnetic_order": "antiferromagnetic"}, "notes_on_the_results": {"notes": ["The remaining notes are on the crystal's structure and ground state.", "Without a U, the gap in r²SCAN of a compound with moments on an open d shell can be several times too narrow."]}, "run_times": {"this_property": ["Our DFT code, r²SCAN single point with density of states, 2 runs (44 atoms, 36 k-points, 324-point k-mesh for the density of states, spin-polarised): 4.0 to 4.6 min each on 16 vCPUs (AMD EPYC).", "Of these, the runs added for the analysis of the shells (methods run: r²SCAN) used 65 vCPU-minutes.", "Of these, the runs added for the analysis of the band edges (methods run: r²SCAN) used 73 vCPU-minutes.", "A calculation may also rest on runs that weren't added for it."]}}